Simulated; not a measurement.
{"formula": "NiTi2O2(PO4)2", "space_group": "P2_1/c", "property": "relaxed structure and formation energy", "method": {"name": "r²SCAN+U (U = 2.4 eV on Ni and 1.4 eV on Ti)", "program": "dft", "known_error": "On oxides and halides with a U in our tests, it missed measured formation enthalpies by 0.03 eV per atom and volumes by 1% on average."}, "notes": ["A learned potential took the relaxation's first steps, and DFT finished it. No distortion of lower symmetry was looked for, except any that an order of spins or orbitals brings, so the crystal may be unstable against one.", "The hull is built from a list of measured and predicted phases of these elements, in the same method. Most of those were relaxed by a learned potential and then loosely by DFT, which in a few left the potential's cell as it was.", "The energies of the metals with a U, and of O₂, F₂ and Cl₂, each have a shift that is fitted to measured formation enthalpies.", "A label such as O1 counts that element's sites, in the structure's order.", "In our tests on oxides of divalent Mn or Ni, the gap in r²SCAN with a U was mostly too narrow, by up to 1.8 eV.", "r²SCAN+U can choose the wrong magnetic order, or give one to a crystal that really has none."], "caution": "Some of these results are doubtful; see the notes after them.", "values": {"formation_energy_eV_per_atom": -2.709, "energy_above_hull_meV_per_atom": 0, "band_gap_eV": 3.51, "gap_is_direct": false, "least_direct_gap_eV": 3.52, "density_g_per_cm3": 3.63, "volume_Å3_per_atom": 11.48, "magnetic_order": "ferromagnetic", "kind_of_order_is_decided_in_this_method": false, "net_moment_μB_per_formula_unit": 2.0, "dimensions_of_bonding": 3, "is_polar": false, "nearest_neighbours_Å": {"P–O": 1.52, "Ti–O": 1.75, "Ni–O": 2.05}, "neighbours": {"Ni": "6 O (4 at 2.05 and 2 at 2.07 Å) [NiO₆ octahedron, angles 78 to 102°]", "Ti": "6 O at 1.75 to 2.17 Å [TiO₆ octahedron, uneven bonds, angles 74 to 101°]", "P": "4 O (1 at 1.52, 2 at 1.53 and 1 at 1.54 Å)", "O1 and O2": "1 P at 1.53 to 1.54 Å, 1 Ni at 2.05 to 2.07 Å and 1 Ti at 2.08 to 2.11 Å", "O3": "2 Ti at 1.75 and 2.17 Å and 1 Ni at 2.05 Å", "O4 and O5": "1 P at 1.52 to 1.53 Å and 1 Ti at 1.90 Å (P–O–Ti 149 to 155°)"}, "shortest_distances_of_other_pairs_Å": {"Ni–Ti": 2.9, "Ti–Ti": 3.67}, "lowest_mixture_of_other_formulas": [{"formula": "Ti2O(PO4)2", "space_group": "C2/m", "share_of_atoms": 0.578, "formation_energy_eV_per_atom": -2.893, "structure_is_by_analogy": true}, {"formula": "Ni3(PO4)2", "space_group": "P2_1/c", "share_of_atoms": 0.289, "formation_energy_eV_per_atom": -1.996, "structure_is_from": "the Materials Project"}, {"formula": "TiO2", "space_group": "I4_1/amd", "share_of_atoms": 0.133, "formation_energy_eV_per_atom": -3.301, "structure_is_from": "the Materials Project"}], "energy_above_that_mixture_meV_per_atom": -21}, "structure": {"cell": {"a": 7.355, "b": 7.354, "c": 7.298, "beta": 119.21}, "sites": [["Ni", "2a", 0, 0, 0], ["Ti", "4e", 0.2642, 0.2229, 0.7899], ["P", "4e", 0.2461, 0.6253, 0.9947], ["O", "4e", 0.0589, 0.7456, 0.4078], ["O", "4e", 0.2199, 0.0013, 0.3147], ["O", "4e", 0.2284, 0.1606, 0.0014], ["O", "4e", 0.2565, 0.5111, 0.175], ["O", "4e", 0.4434, 0.7391, 0.0739]], "relaxed_in": "r²SCAN+U (U = 2.4 eV on Ni and 1.4 eV on Ti)", "before_relaxation": {"source": "a calculated one from the Materials Project", "space_group": "P2_1/c", "cell": {"a": 7.417, "b": 7.43, "c": 7.438, "beta": 119.76}, "sites": [["Ni", "2a", 0, 0, 0], ["Ti", "4e", 0.2663, 0.2214, 0.7955], ["P", "4e", 0.2442, 0.6217, 0.9949], ["O", "4e", 0.0559, 0.7499, 0.4116], ["O", "4e", 0.2149, 0.0049, 0.3155], ["O", "4e", 0.2319, 0.1551, 0.0018], ["O", "4e", 0.2613, 0.5079, 0.1764], ["O", "4e", 0.441, 0.736, 0.0715]]}}, "notes_on_the_results": {"notes": ["The lowest orders that were compared lie within 1 meV per magnetic atom of each other, so in this method the crystal would order only below about 10 K, if at all, unless other pairs of spins couple more strongly.", "The formation energy is relative to Ni's fitted energy, Ti's fitted energy, black P (measured enthalpies start from red P or else from white P, which lies higher) and O₂'s fitted energy.", "The TiO₂ in the mixture lies 8 meV per atom below its usual form, which is in space group P4_2/mnm (COD 9001681).", "Another structure of this formula, one from the Materials Project in space group P2_1/c too, lies 3 meV per atom above the crystal, which counts as a tie, and has nearly the same volume.", "The magnetic order is undecided, since the lowest states are too close to rank with confidence.", "Occupations of the d shells' natural orbitals, out of 1 for each spin, with U = 2.4 eV on Ni and 1.4 eV on Ti: Ni, majority 1.00 × 2, 0.99 × 3 and minority 1.00 × 2, 0.99, 0.14, 0.12; Ti, majority 0.30, 0.24, 0.21, 0.19, 0.14 and minority 0.29, 0.24, 0.21, 0.17, 0.14.", "The band gap is indirect, from the zone-boundary point k = (0.5, 0, 0) to Γ. Both edges of the gap belong to the majority spin. The least direct gap within one spin lies at Γ. Here k is in the reciprocal axes of the conventional cell."]}, "run_times": {"relaxation_and_ground_state": ["The learned potential PET-OMat, first guess at the structure, which DFT may not use (30 atoms): 13 s on 4 vCPUs (Intel Xeon).", "r²SCAN+U single point, 19 runs (spin-polarised): from 10 s (30 atoms, 36 k-points, light settings) to 88 s (60 atoms, 64 k-points) on 16 vCPUs, summing to 8.2 min.", "r²SCAN+U single point (30 atoms, 36 k-points, light settings): 14 s on 4 vCPUs (AMD EPYC).", "r²SCAN+U relaxation (30 atoms, 3×3×3 k-mesh, spin-polarised, 10 steps): 64 s on 16 vCPUs (AMD EPYC).", "r²SCAN+U single point with band energies, 2 runs (30 atoms, 128 k-points, spin-polarised): 39 s (bands at 18 k-points) and 99 s (bands at 75 k-points) on 16 vCPUs (AMD EPYC).", "Together these used 3.1 vCPU-hours."]}}